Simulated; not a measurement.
{"formula": "Bi2S3", "space_group": "Pnma", "property": "the optical frequencies, with the atoms that move in each", "method": {"name": "lattice dynamics at Γ, starting from the crystal as relaxed in HSE06+D3", "program": "our DFT code", "run_in": "HSE06+D3", "as_run": ["Our DFT code calculated the vibrations at Γ by perturbation theory in HSE06+D3, for the relaxed crystal. The force constants come from a coarser k-mesh than usual, and are corrected by the change that r²SCAN shows between the two."], "in_general": "The harmonic frequencies at the zone centre of the primitive cell are calculated in the ground state's own method and magnetic order, for a metal or an insulator. They leave out the longitudinal shift, anharmonicity and the rest of the zone, so they can't show that a crystal is stable. Against 15 or more crystals' measurements, r²SCAN's and HSE06's highest frequency was typically 2 or 3% off, more if soft. Our DFT code gives the force constants, or VASP the forces on displaced atoms, from which our own scripts take them. The scripts impose the crystal's symmetry and the acoustic sum rule, and find the modes."}, "notes": ["Our DFT code calculated the vibrations at Γ by perturbation theory in HSE06+D3, for the relaxed crystal. The force constants come from a coarser k-mesh than usual, and are corrected by the change that r²SCAN shows between the two."], "values": {"lowest_optical_vibration_at_Γ_in_cm⁻¹": 27, "highest_vibration_at_Γ_without_the_longitudinal_shift_in_cm⁻¹": 318}, "structure": {"cell": {"a": 11.036, "b": 3.932, "c": 10.888}, "sites": [["Bi", "4c", 0.0094, 0.25, 0.1759], ["Bi", "4c", 0.3343, 0.25, 0.9688], ["S", "4c", 0.0496, 0.25, 0.6285], ["S", "4c", 0.2175, 0.25, 0.3054], ["S", "4c", 0.3776, 0.25, 0.558]], "relaxed_in": "HSE06+D3", "starting_structure": "a measured one from the Crystallography Open Database"}, "notes_on_the_results": {"notes": ["Optical vibrations at Γ in cm⁻¹, each with the element that has the largest share of its kinetic energy: 27 (88% Bi), 31 (92% Bi), 35 (98% Bi), 35 (94% Bi), 39 (97% Bi), 44 (96% Bi), 49 (92% Bi), 49 (95% Bi), 51 (95% Bi), 55 (96% Bi), 56 (96% Bi), 60 (94% Bi), 67 (80% Bi), 70 (88% Bi), 77 (92% Bi), 85 (83% Bi), 88 (80% Bi), 93 (90% Bi), 95 (92% Bi), 105 (93% Bi), 115 (90% Bi), 115 (81% S), 121 (71% S), 134 (88% S), 143 (88% S), 182 (98% S), 190 (97% S), 193 (95% S), 195 (81% S), 195 (99% S), 197 (89% S), 206 (96% S), 206 (94% S), 207 (97% S), 213 (96% S), 214 (96% S), 220 (96% S), 228 (94% S), 229 (99% S), 229 (99% S), 232 (96% S), 233 (90% S), 243 (99% S), 244 (99% S), 250 (98% S), 254 (96% S), 254 (92% S), 255 (95% S), 272 (96% S), 274 (96% S), 282 (91% S), 283 (95% S), 292 (96% S), 293 (89% S), 301 (95% S), 302 (94% S), 318 (92% S). In a polar crystal these are the transverse frequencies.", "Each element's frequency in cm⁻¹, if one of its atoms moved in every primitive cell, all in step, with the other atoms held, as a root mean square over sites and directions: Bi 91 and S 227. That leaves out the forces between an atom and its own copies, the nearest 3.9 Å away, so an atom that moved alone could be far faster. The root mean square of all the frequencies at Γ, with the three acoustic ones as zero, is 185 cm⁻¹."]}, "run_times": {"this_calculation": ["Our DFT code, HSE06+D3 DFPT Γ-point phonons with their ground state (20 atoms, 12 k-points): 39 min on 32 vCPUs (Intel Xeon).", "Our DFT code, r²SCAN DFPT Γ-point phonons with their ground state, 2 runs (20 atoms): 4.1 min (12 k-points) and 6.4 min (32 k-points) on 16 vCPUs (Intel Xeon).", "Together these used 24 vCPU-hours."]}}